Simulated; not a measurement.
{"formula": "BeAsH", "space_group": "Pmc2_1", "property": "effective masses", "method": {"name": "r²SCAN without spin–orbit coupling or phonons, as the bare bands' conductivity masses, averaged over each edge's carriers at 300 K", "program": "The DFT code and BoltzTraP2 26.3.1"}, "notes": ["A carrier's mass is the harmonic mean over directions.", "The distance to the next band is the least at one k-point, among the states within 0.1 eV of the edge.", "Coordinates of k are in the reciprocal axes of the conventional cell."], "caution": "Some of these results are doubtful; see the notes after them.", "structure": {"cell": {"a": 3.93, "b": 5.257, "c": 3.764}, "sites": [["Be", "2a", 0, 0.1472, 0], ["As", "2b", 0.5, 0.3503, 0.0639], ["H", "2a", 0, 0.1099, 0.6235]], "relaxed_in": "r²SCAN", "starting_structure": "a calculated one from the Open Quantum Materials Database"}, "values": {"electron_mass_mₑ": 0.16, "electron_masses_by_direction_mₑ": {"along c": 0.097, "along b": 0.21, "along a": 0.29}, "electron_density_of_states_mass_mₑ": 0.17, "effective_density_of_conduction_states_at_300_K_per_cm3": 1.8e+18, "conduction_bottom_at": "zone-boundary point k = (0.5, 0.5, 0)", "distance_to_the_next_conduction_band_eV": 2.66, "hole_mass_mₑ": 0.53, "hole_masses_by_direction_mₑ": {"along a": 0.32, "along b": 0.48, "along c": 2.1}, "hole_density_of_states_mass_mₑ": 0.68, "effective_density_of_valence_states_at_300_K_per_cm3": 1.4e+19, "valence_top_at": "Γ", "distance_to_the_next_valence_band_eV": 1.28}, "ground_state": {"method": "r²SCAN", "program": "dft", "energy_above_hull_meV_per_atom": 39, "magnetic_order": "none"}, "notes_on_the_results": {"notes": ["The gap of these bands, 0.36 eV, is well under HSE06's with spin–orbit coupling, 0.83, so a light band's mass is probably too light.", "The remaining notes are on the crystal's structure and ground state.", "In r²SCAN, a gap as narrow as this crystal's is often half the real one, or less."], "on_the_method": {"known_error": "These bands' gap is far from HSE06's, which our tests don't cover, and a light band's mass can then be off by a factor of two or more."}}, "run_times": {"this_property": ["r²SCAN single point with band energies, 5 runs (6 atoms, 280 k-points): from 5 s (bands at 128 k-points) to 13 s (bands at 240 k-points) on 4 vCPUs, summing to 39 s.", "BoltzTraP2, band interpolation and Boltzmann transport (6 atoms, 2 bands, 534 irreducible k-points): 9 s on 4 vCPUs (AMD EPYC).", "Together these used 3.2 vCPU-minutes."]}}